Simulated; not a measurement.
{"formula": "Ce3Cd2As6", "space_group": "P-1", "property": "magnetic ground state among collinear orders", "method": {"name": "r²SCAN", "program": "dft", "known_error": "On compounds of Ce, Yb and the actinides in our tests, it told rightly whether a magnet has a net moment or is an antiferromagnet in 29 of 41, and gave moments to 30 of 43 that have no magnetic order. Its competing phases and elements may have used any of our builds. Put on one zero, their energies agreed within 0.13 meV per atom in nine of ten, but about one magnetic run in fifty ended in another state."}, "notes": ["The moments are spins alone, and a site's is that within a sphere whose radius is about 0.4 of its atom's shortest bond.", "A label such as Ce5 counts that element's sites, in the structure's order.", "The polarisation is averaged over about 0.1 eV.", "r²SCAN leaves the 4f electron of trivalent Ce at the Fermi level, which can make an insulator a metal. A partly filled 4f shell has several states in r²SCAN, and a calculation can end in one that is up to 0.1 eV per atom above the lowest.", "r²SCAN can give a metal moments that are too large, or that the real one lacks, and can choose the wrong order.", "The moment on Ce is the spin alone, without the orbital moment, which opposes the spin and is usually larger."], "caution": "Some of these results are doubtful; see the notes after them.", "structure": {"cell": {"a": 8.154, "b": 11.031, "c": 12.916, "alpha": 76.48, "beta": 71.67, "gamma": 79.36}, "sites": [["Ce", "2i", 0.0346, 0.2844, 0.0385], ["Ce", "2i", 0.1292, 0.7141, 0.6333], ["Ce", "2i", 0.2026, 0.2833, 0.703], ["Ce", "2i", 0.2972, 0.7159, 0.2976], ["Ce", "2i", 0.3704, 0.2862, 0.3672], ["Ce", "2i", 0.4655, 0.7152, 0.9616], ["Cd", "2i", 0.1756, 0.0011, 0.3965], ["Cd", "2i", 0.1785, 0.998, 0.8959], ["Cd", "2i", 0.3233, 0.9981, 0.6041], ["Cd", "2i", 0.3242, 0.0012, 0.1033], ["As", "2i", 0.0558, 0.1693, 0.5545], ["As", "2i", 0.0656, 0.4973, 0.8342], ["As", "2i", 0.0892, 0.5022, 0.3206], ["As", "2i", 0.1111, 0.8349, 0.1102], ["As", "2i", 0.2197, 0.1821, 0.2199], ["As", "2i", 0.2432, 0.5005, 0.0124], ["As", "2i", 0.2679, 0.5001, 0.5008], ["As", "2i", 0.2815, 0.8145, 0.7804], ["As", "2i", 0.3881, 0.1694, 0.889], ["As", "2i", 0.3972, 0.5029, 0.1658], ["As", "2i", 0.4221, 0.4983, 0.6546], ["As", "2i", 0.444, 0.8336, 0.4451]], "relaxed_in": "r²SCAN", "starting_structure": "a measured one from the Crystallography Open Database"}, "values": {"magnetic_order": "ferromagnetic", "kind_of_order_is_decided_in_this_method": false, "net_moment_μB_per_formula_unit": 2.96, "magnetisation_T": 0.13, "site_moments_μB": {"Ce5": 0.95, "Ce2": 0.95, "Ce4": 0.98, "Ce3": 0.97, "Ce6": 0.95, "Ce1": 0.95}, "spin_polarisation_at_fermi_level_percent": 49, "list_of_orders_from_another_structure_or_filling": [{"order": "spins opposed in all of the Ce–Ce pairs at 4.02 Å, all at 4.06 Å, none at 4.09 Å and none at 4.11 Å", "energy_meV_per_magnetic_atom": -37}, {"order": "spins opposed in none of the Ce–Ce pairs at 4.02 Å, all at 4.06 Å, none at 4.09 Å and all at 4.11 Å", "energy_meV_per_magnetic_atom": -37}, {"order": "spins opposed in none of the Ce–Ce pairs at 4.02 Å, all at 4.06 Å, none at 4.09 Å and none at 4.11 Å", "energy_meV_per_magnetic_atom": -36}, {"order": "spins opposed in all of the Ce–Ce pairs at 4.02 Å, all at 4.06 Å, none at 4.09 Å and all at 4.11 Å", "energy_meV_per_magnetic_atom": -36}, {"order": "parallel spins", "energy_meV_per_magnetic_atom": 0}]}, "measured": ["The measured magnetic order is antiferromagnetic, by magnetic susceptibility, on a single crystal, at low temperature, for the crystal whose published structure has space group C2/m (Piva et al., arXiv:2203.10049, 2022).", "A real order can be non-collinear, or repeat over a longer distance than any of the few arrangements that are calculated."], "ground_state": {"method": "r²SCAN", "program": "dft", "energy_above_hull_meV_per_atom": 16}, "notes_on_the_results": {"notes": ["By their coarse meshes of k-points, the list's energies can be several meV off.", "The crystal's relaxation began in space group C2/m with 22 atoms in the primitive cell, and didn't keep that symmetry.", "The magnetic order is undecided, since the lowest states are too close to rank with confidence. One of them has opposed spins and no net moment, and the values are for another.", "This is the lowest state found from 44 collinear starts. The list's distances and energies, per Ce, are from rougher runs with fewer k-points, on the structure to which parallel spins first relaxed. With the two compared states relaxed and with the full k-points, the best other state (spins opposed in none of the pairs at 4.02 Å, none at 4.06 Å, all at 4.09 Å and all at 4.11 Å) lies 0.4 meV per Ce higher. The list leaves out further states, from −35 up.", "Parallel spins gain 67 meV per Ce by a distortion that changes the crystal's symmetry, to which an opposed order led, and the comparison allows for that. Much of that gain may come from another filling of the f orbitals, and not from the atoms' moves.", "The list is from before parallel spins gained 67 meV per Ce, so its differences hold much of that gain, and aren't couplings of the spins."]}}